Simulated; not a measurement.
{"property": "migration barrier, by several methods", "host": "ZnSe", "host_structure": "zinc-blende", "defect": "interstitial Zr", "charge": 1, "unpaired_electrons": 3, "definition": "The highest point of the lowest path that was found on which the guest can travel without end in at least one direction, counted from the defect's lowest form (a form is a relaxed local minimum), at a fixed charge and spin. As for diffusion in equilibrium, the path needn't pass through that form, though a guest that starts there has to get out of it first. The guest may take a host atom's site while that atom stays beside it (within 3.3 Å for the lowest form, unless the path has a lower one, and about 4.7 Å on the way, or 0.3 Å more in the larger cell). It leaves out the energy to form the defect, and any trapping at others. That path is r²SCAN's, for travel in all three dimensions. A rough first look in r²SCAN tried the charges +4, +3, +2, +1 and 0. This one was taken as the lowest of those over part of the gap. It needn't be the stable one at a given Fermi level.", "in_every_method": "The structures are r²SCAN's, in fixed supercells on the host's r²SCAN lattice, and the other methods' values are at those. A method shares the doubts of those that it builds on. There is no zero-point, thermal or spin–orbit term, and the two functionals have no added dispersion term. The number of unpaired electrons is held. A charged cell has a uniform background, and no correction, which would nearly cancel in a barrier.", "check_against_measurements": "Only the two functionals were set against measurements of anything like this defect. The search can miss a lower form or path, which no later method would mend, and a measured barrier can include trapping or be along a harder direction.", "methods": [{"method": "r²SCAN", "program": "dft", "how": "Plane-wave PAW DFT, on the host's r²SCAN lattice, with the supercell fixed and all atoms free. Forms were relaxed from many starts and joined by climbing-image elastic bands, in r²SCAN at 420 eV, in 64 sites with 2×2×2 k-points. The search then went on from its low forms and hops in 128 sites with one mean-value k-point. In all it took 141 relaxations and 70 bands in r²SCAN. r²SCAN's barrier is from single points on the deciding structures, at 520 eV with 2×2×2 k-points. Those runs were made earlier, and aren't among the times below.", "known_error": "It missed 10 loosely measured barriers of interstitials, most in nitrides, by 0.43 eV on average (at worst 1.15 too low).", "doubts": ["Some of these results are doubtful; see the notes after them."], "barrier_eV": 1.61, "notes_on_the_results": {"doubts": ["The search reached its limit of time before it had tried every likely hop, so a lower path is likelier than usual.", "If the spin changes on the way, to 1 unpaired electrons, the barrier in r²SCAN could be as low as 0.78 eV. The crossing between the spins wasn't calculated."]}}, {"method": "HSE06", "program": "dft", "how": "r²SCAN's value, plus the change from r²SCAN to HSE06 in self-consistent single points, in 64 sites at 520 eV with 2×2×2 k-points.", "known_error": "With its own structures it did about as well as r²SCAN on those.", "barrier_eV": 1.71}, {"method": "RPA+ on r²SCAN's orbitals", "program": "dft", "how": "r²SCAN's value, plus the change from r²SCAN to exact exchange with random-phase correlation and a local short-range correction, evaluated once on r²SCAN's orbitals. That is for the whole cell of 64 sites at 500 eV, without the cores' correlation, at the one k-point (½, ½, 0).", "known_error": "It wasn't checked on this sort of defect, and was no nearer than r²SCAN to other guests' measured barriers. Another k-point moved its change by up to 0.24 eV in a test with a small gap, and by 0.03 or less in four others.", "barrier_eV": 1.66, "each_run_with_its_scf": ["56.3 minutes on 60 vCPUs, with 34 GiB", "52.2 minutes on 60 vCPUs, with 34 GiB"]}, {"method": "RPA+ on HSE06's orbitals", "program": "dft", "how": "HSE06's value, plus the change from HSE06 to exact exchange with random-phase correlation and a local short-range correction, evaluated once on HSE06's orbitals. That is for the whole cell of 64 sites at 500 eV, without the cores' correlation, at the one k-point (½, ½, 0).", "known_error": "It wasn't checked on this sort of defect, and was no nearer than r²SCAN to other guests' measured barriers. Other k-points moved its change by up to 0.05 eV in five hops in Si and Ge.", "barrier_eV": 1.66, "each_run_with_its_scf": ["81.2 minutes on 60 vCPUs, with 49 GiB", "80.3 minutes on 60 vCPUs, with 49 GiB"]}, {"method": "CCSD(T) embedded in RPA+", "program": "dft", "how": "The value in RPA+ on HSE06's orbitals, plus the change when coupled cluster with singles, doubles and perturbative triples replaces it for a region around the defect, in the same cell and at the same k-point. It keeps about 8 to 11 virtual natural orbitals for each occupied one, with an MP2 correction for more. The rest of the crystal stays in RPA+.", "known_error": "It wasn't checked on this sort of defect, and was no nearer than r²SCAN to other guests' measured barriers. A larger region or more virtual orbitals moved it by up to 0.03 eV in five simple closed-shell hops.", "why_null": "It wasn't run, since a region of whole shells, with all the nearest neighbours of the atoms that change, would have over about 33 occupied orbitals, the limit that was set for these machines' memory.", "barrier_eV": null}], "structures": {"about": "r²SCAN's places in the smaller cell, in Å, of the atoms near the change, at the minimum and then at the saddle, where like atoms are paired by nearness. The saddle needn't lie beside the minimum, so the arrows needn't show a single hop, and an atom's periodic image may be nearer to the guest than the place that is shown.", "unit_cell_ang": [[5.666, 0.0, 0.0], [0.0, 5.666, 0.0], [0.0, 0.0, 5.666]], "supercell_ang": [[0.0, -11.332, 0.0], [-11.332, 0.0, 0.0], [0.0, 0.0, -11.332]], "atoms": ["Zr 0.00 0.00 0.00 → -0.96 -0.89 0.99", "Zn -1.57 -1.57 1.57 → -0.44 -2.36 3.23", "Se -2.92 -2.92 2.92 → -2.87 -2.84 2.81", "Se 0.00 -2.83 5.66 → -0.02 -2.86 5.65", "Se 0.01 0.01 2.88 → 0.24 0.20 3.15", "Se 0.01 -2.88 -0.01 → 0.14 -3.00 -0.17", "Se -2.88 0.01 -0.01 → -3.07 0.14 -0.11", "Zn -1.39 -4.28 4.28 → -1.64 -4.46 4.27", "Zn 1.44 -1.43 4.26 → 1.70 -1.38 4.45", "Zn 1.57 1.58 1.57 → 1.40 1.42 1.30", "Zn -1.57 1.58 -1.58 → -1.39 1.41 -1.41", "Zn 1.58 -1.57 -1.58 → 1.45 -1.42 -1.50", "Se 2.88 0.00 0.00 → 2.84 -0.03 -0.03", "Se 0.00 0.00 -2.88 → 0.00 0.00 -2.87", "Se 0.00 2.88 0.00 → 0.00 2.89 -0.03", "Zn 1.44 -4.26 1.43 → 1.44 -4.28 1.44"]}, "run_times": ["r²SCAN single point, in the DFT code, 2 runs (65 atoms): 73 to 99 s each on 16 vCPUs (Intel Xeon).", "HSE06 single point, in the DFT code, 2 runs (65 atoms): 433 to 486 s each on 16 vCPUs (AMD EPYC, Intel Xeon).", "RPA+ single point on r²SCAN's orbitals, in the DFT code, 2 runs (65 atoms): 3,134 to 3,379 s each on 60 vCPUs (Intel Xeon).", "RPA+ single point on HSE06's orbitals, in the DFT code, 2 runs (65 atoms): 4,821 to 4,876 s each on 60 vCPUs (AMD EPYC, Intel Xeon)."]}